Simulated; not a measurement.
{"formula": "Ca2PdAu", "space_group": "P2_1/m", "property": "relaxed structure and formation energy", "method": {"name": "r²SCAN", "program": "dft", "known_error": "On alloys and other crystals with few anions or none in our tests, it missed measured formation enthalpies by 0.05 eV per atom and volumes by 1.5% on average. Its competing phases and elements may have used one too. Put on one zero, their energies agreed within 0.13 meV per atom in nine of ten, but about one magnetic run in fifty ended in another state."}, "notes": ["A learned potential took the relaxation's first steps, and DFT finished it. No distortion of lower symmetry was looked for, except any that an order of spins or orbitals brings, so the crystal may be unstable against one.", "The values with spin–orbit coupling rest on a further run, with no atom moved. All the others leave it out.", "The hull is built from a list of measured and predicted phases of these elements, in the same method. Most of those were relaxed by a learned potential and then loosely by DFT, which in a few left the potential's cell as it was.", "In our tests the cohesive energies of 22 transition metals missed by 0.4 eV per atom on average, and a compound carries its elements' errors in proportion.", "The states at the Fermi level are averaged over about 0.1 eV.", "A label such as Ca1 counts that element's sites, in the structure's order.", "The formation energy is relative to fcc Ca, fcc Pd (ferromagnetic in r²SCAN, unlike the real metal; the moments lower it by about 10 meV per atom) and fcc Au."], "caution": "Some of these results are doubtful; see the notes after them.", "values": {"formation_energy_eV_per_atom": -0.787, "energy_above_hull_meV_per_atom": 0, "cohesive_energy_eV_per_atom": 3.71, "band_gap_eV": 0.0, "states_at_fermi_level_per_eV_per_atom": 0.35, "unenhanced_sommerfeld_coefficient_mJ_per_K2_per_mol_of_atoms": 0.82, "density_g_per_cm3": 6.57, "volume_Å3_per_atom": 24.23, "magnetic_order": "none", "formation_energy_with_spin_orbit_eV_per_atom": -0.786, "band_gap_with_spin_orbit_eV": 0.0, "states_at_fermi_level_with_spin_orbit_per_eV_per_atom": 0.36, "dimensions_of_bonding": 3, "is_polar": false, "nearest_neighbours_Å": {"Pd–Au": 2.81, "Ca–Pd": 3.06}, "neighbours": {"Ca1": "4 Pd (2 at 3.06, 1 at 3.07 and 1 at 3.11 Å), 3 Au (2 at 3.08 and 1 at 3.10 Å) and 8 Ca at 3.79 to 4.01 Å", "Ca2": "3 Pd (2 at 3.06 and 1 at 3.09 Å), 4 Au (3 at 3.08 and 1 at 3.09 Å) and 8 Ca at 3.76 to 4.01 Å", "Pd": "2 Au at 2.81 Å and 7 Ca at 3.06 to 3.11 Å", "Au": "2 Pd at 2.81 Å and 7 Ca (5 at 3.08, 1 at 3.09 and 1 at 3.10 Å)"}, "lowest_mixture_of_other_formulas": [{"formula": "Ca4Pd3Au", "space_group": "Pmm2", "share_of_atoms": 0.5, "formation_energy_eV_per_atom": -0.73, "structure_is_by_analogy": true}, {"formula": "Ca4PdAu3", "space_group": "Pmm2", "share_of_atoms": 0.5, "formation_energy_eV_per_atom": -0.817, "structure_is_from": "OQMD"}], "energy_above_that_mixture_meV_per_atom": -13}, "structure": {"cell": {"a": 5.81, "b": 4.469, "c": 7.952, "beta": 110.15}, "sites": [["Ca", "2e", 0.2162, 0.25, 0.4313], ["Ca", "2e", 0.2228, 0.25, 0.9281], ["Pd", "2e", 0.6531, 0.25, 0.2892], ["Au", "2e", 0.6581, 0.25, 0.7887]], "relaxed_in": "r²SCAN", "before_relaxation": {"source": "a calculated one from the Alexandria database", "space_group": "P2_1/m", "cell": {"a": 5.834, "b": 4.508, "c": 8.012, "beta": 110.09}, "sites": [["Ca", "2e", 0.2166, 0.25, 0.4319], ["Ca", "2e", 0.2235, 0.25, 0.9284], ["Pd", "2e", 0.6565, 0.25, 0.2892], ["Au", "2e", 0.6604, 0.25, 0.7888]]}}, "notes_on_the_results": {"notes": ["Learned potentials relaxed some other structures of this formula and put them higher, and DFT didn't calculate them, so one may still be lower. The nearest is in space group Fm-3m, and is estimated to lie about 35 meV per atom higher.", "The relaxed crystal is itself among the listed phases, one from Alexandria.", "No lower state came from starting with parallel spins."]}, "run_times": {"relaxation_and_ground_state": ["The learned potential PET-MAD, first guess at the structure, which DFT may not use (8 atoms): 12 s on 4 vCPUs (AMD EPYC).", "r²SCAN single point, 4 runs (8 atoms): from 13 s (160 k-points, light settings) to 22 s (160 k-points, spin-polarised, light settings) on 4 vCPUs (AMD EPYC), summing to 70 s.", "r²SCAN single point (8 atoms, 490 k-points): 17 s on 16 vCPUs (AMD EPYC).", "r²SCAN relaxation (8 atoms, 210 k-points, 4 steps): 12 s on 16 vCPUs (AMD EPYC).", "r²SCAN single point with band energies (8 atoms, 240 k-points, bands at 324 k-points): 18 s on 16 vCPUs (AMD EPYC).", "r²SCAN single point with density of states (8 atoms, 96 k-points, 768-point k-mesh for the density of states): 13 s on 16 vCPUs (AMD EPYC).", "r²SCAN+SOC single point with density of states (8 atoms, 96 k-points, 768-point k-mesh for the density of states): 41 s on 16 vCPUs (AMD EPYC).", "Together these used 32 vCPU-minutes."]}}